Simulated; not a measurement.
{"formula": "YScO3", "space_group": "P6_3/mmc", "property": "refractive index and optical absorption", "method": {"name": "r²SCAN by independent particles, moved to HSE06's gap, without excitons, local fields, phonons or spin–orbit coupling", "program": "dft", "known_error": "In our tests on 54 crystals with direct gaps over 1.2 eV, it missed the refractive index measured below the gap by 3% on average, while Abbe numbers were about a quarter too high, and absorption near the edge was often only half the measured."}, "notes": ["The remaining notes are on the crystal's structure and ground state.", "The gap in r²SCAN is typically 20 to 30% too narrow, by our tests."], "caution": "The crystal's structure or ground state is in some doubt; see the notes after the results.", "values": {"refractive_index_at_long_wavelengths": 1.92, "electronic_permittivity": 3.68, "refractive_index_at_589_nm": 1.95, "birefringence_at_long_wavelengths": 0.005, "birefringence_at_589_nm": 0.004, "abbe_number": 43, "onset_of_direct_absorption_at_1_per_μm_eV": 5.85, "onset_above_band_gap_eV": 0.94, "onset_of_direct_absorption_at_10_per_μm_eV": 6.87, "direct_absorption_at_589_nm_per_μm": 0, "efficiency_of_an_ideal_solar_cell_0.5_μm_thick_by_direct_absorption_percent": 0.0}, "structure": {"cell": {"a": 3.566, "c": 12.27}, "sites": [["Y", "2a", 0, 0, 0], ["Sc", "2c", "1/3", "2/3", 0.25], ["O", "2b", 0, 0, 0.25], ["O", "4f", "1/3", "2/3", 0.0825]], "relaxed_in": "r²SCAN", "starting_structure": "a calculated one from the Materials Project"}, "ground_state": {"method": "r²SCAN", "program": "dft", "energy_above_hull_meV_per_atom": 37, "magnetic_order": "none"}, "notes_on_the_results": {"notes": ["Every transition is moved up by 1.18 eV, which makes the least direct gap 4.91 eV, as in HSE06. That is also its band gap.", "The transition across r²SCAN's least direct gap, at K, is forbidden or nearly so: its Kane energy 2|p|²/m is under 0.01 eV. The first transition at that point whose mean Kane energy is 1 eV or more lies 2.54 eV higher.", "Direct absorption that is under 1 per μm, but can still matter in a thick piece, begins at the least direct gap of 4.91 eV.", "Some polarisation reaches 1 per μm at 5.80 eV, and at 5.99 eV all of them do, a spread of 0.19 eV. By axis, it is first reached at 5.99 eV across c and 5.80 eV along c.", "Up to 12 eV, the mean ε₂, smoothed, has peaks of 7.2 at 7.6 eV, 5.6 at 8.5 eV and 5.9 at 10.8 eV.", "The onsets share the error of HSE06's gap. In our tests on crystals other than halides to which it gave 4 to 6 eV, HSE06 missed 14 measured band gaps by 0.4 eV on average, nearly always too narrow, and 28 edges of absorption by as much, either way.", "The remaining notes are on the crystal's structure and ground state.", "Another structure of this formula, one from the Materials Project in space group Pnma, lies 21 meV per atom below the crystal."]}, "run_times": {"this_property": ["HSE06 single point with band energies (10 atoms, 54 k-points, bands at 3 k-points): 10 s on 16 vCPUs (AMD EPYC).", "r²SCAN single point with independent-particle optics, 2 runs (10 atoms, 192 k-points): 7 s (1 k-point for the optics, 38 empty bands) and 2.1 min (50 empty bands) on 4 vCPUs (AMD EPYC).", "Together these used 12 vCPU-minutes."]}}